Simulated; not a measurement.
{"material": "amorphous SiO₂/largely crystalline HfO₂ with an oxide layer of 50% Gd and 50% Tm", "family": "dipole layers between amorphous silica and largely crystalline hafnia", "design": {"dopant": "Tm", "codopant": "Gd", "share": 50}, "added_cations_1e14_per_cm2": {"Gd": 3.63, "Tm": 3.63}, "method": "Learned potentials made this structure. NEP89 quenched the two films, and PET-MAD relaxed them, and then, with every mass set to 25 u, melted the middle of the stack at 5000 K, held it at 3200 K for 4.5 ps, cooled it to 1400 K in 9 ps and then to 100 K, and relaxed it. r²SCAN in VASP at 420 eV (PAW, Γ point, dipole correction) then relaxed it for up to 12 steps, towards 0.12 eV/Å. Atoms tagged 0 stayed where the potentials put them, and those tagged 2 moved as one body. A threshold shift is the vacuum step of a blank, which is the same stack with a layer of HfO₂, less this stack's. The learned potential is poor for open 4f shells, so it melted Y in place of Gd, and only the DFT relaxation tells the two apart. There Gd is trivalent, with its 4f electrons held in the core, so their levels are left out of the gap. The learned potential is poor for open 4f shells, so it melted Lu in place of Tm, and only the DFT relaxation tells the two apart. There Tm is trivalent, with its 4f electrons held in the core, so their levels are left out of the gap. Our DFT code has no PAW file of Eu, Gd or Yb with 4f in the core, so VASP calculated these cells. The undoped ones are our DFT code's.", "check_against_measurements": "This method missed its check: for six elements, differences between mean shifts were 0.32 V off, where 0.25 was allowed and predicting no change gives 0.44. That supports a large change's direction, and not its size. The other quantities are unchecked. Measured with Gd alone, in other stacks: about −0.35 V from a cap of unknown dose, though +0.11 V without the gate's silicon overlayer (Caraveo-Frescas et al., Applied Physics Letters, 2012). No measured shift was compared for Tm.", "limits": "There is no silicon channel, gate metal or fixed charge, and the layer was put at the interface by hand. The potentials have no explicit long-range electrostatics. PET-MAD's energies favour large dipoles more than r²SCAN's do, so it probably exaggerates differences between layers. The slab's free faces can set its gap. The melt's height is fixed by an assumed volume for each oxide, which the added thickness mostly repeats.", "note": "This is one small glass. Its step scatters from glass to glass by 0.6 to 1.2 V, depending on the layer, so only the mean of many is a prediction. A state's shares are of its weight inside VASP's PAW spheres, and another division would give other shares.", "caution": "Some of these results are doubtful; see the notes after them.", "zero_of_the_shifts": "The blank only adds HfO₂ to HfO₂, which should shift nothing, yet its vacuum step lies 0.26 ± 0.05 V from that of the stack with no layer, for an unknown cause. So the zero of these shifts is unsure by about that much, and those from the blank were mostly more negative than the measured ones.", "threshold_shift_of_all_cells_V": {"mean": -0.281, "standard_error": 0.082, "cells": 128, "mean_from_the_stack_with_no_layer": -0.016}, "r2SCAN": {"vacuum_step_hafnia_less_silica_eV": -0.44, "slab_gap_eV": 4.213, "highest_filled_state_shares": {"O": 0.92, "Si": 0.0, "Hf": 0.08, "Gd": 0.0, "Tm": 0.0}, "lowest_empty_state_shares": {"O": 0.18, "Si": 0.0, "Hf": 0.64, "Gd": 0.15, "Tm": 0.02}, "threshold_shift_V": -0.014, "largest_force_left_eV_per_angstrom": 0.183, "dopants": {"Gd": {"effective_coordination_number": 5.12, "oxygen_bond_angstrom": 2.293, "share_of_its_oxygens_on_Si": 0.5, "share_of_its_oxygens_on_Hf": 0.68}, "Tm": {"effective_coordination_number": 5.42, "oxygen_bond_angstrom": 2.216, "share_of_its_oxygens_on_Si": 0.45, "share_of_its_oxygens_on_Hf": 0.59}}, "Si_O_Si_bridges": 40, "oxygens_on_one_Si": 16, "O_O_bonds": 0}, "structure_from_the_learned_potentials": {"cell_angstrom": [10.5, 10.5, 30.0], "elements": "O O Si Si Si O O O Si O O Si O O Si O Si O Si Si O O O O O Si O Si O O O O Si O Si Si O O Si O O O O Si O O O O O O Si O O Si O O O O O O Si O Si O Si Si O O O Si Si O O O O O O O Hf O O Hf O Hf O Hf Hf O Hf O Hf Hf O O Hf O O O Hf O O O O O O Hf O O Hf O O Hf O O Hf O Hf O Hf O Hf Hf Hf O Hf O Hf O O O Hf O O O O O O O O O Hf O O Hf Gd O Gd O O O O O O Tm Tm O Tm O Gd O O Gd Tm O", "tags": "11100011100110011011101000011110000000100010011110101111001111101011100022111121112122111221121122212221122111211111211112212211121212112211111211111111111111111111", "positions_angstrom": [[4.086, 6.042, 12.522], [9.808, 0.671, 10.816], [0.771, 6.852, 11.311], [5.177, 0.056, 7.217], [10.236, 8.836, 7.603], [8.065, 0.122, 8.916], [5.232, 4.166, 14.093], [3.671, 3.049, 9.157], [6.076, 0.882, 13.168], [1.141, 4.42, 7.996], [4.697, 5.555, 6.036], [9.528, 1.572, 15.452], [6.328, 10.436, 14.42], [2.021, 5.082, 5.632], [1.091, 3.98, 6.43], [1.221, 8.253, 11.938], [3.724, 8.705, 15.836], [6.965, 6.523, 7.18], [9.087, 10.011, 10.014], [5.17, 3.626, 9.555], [1.022, 6.425, 9.731], [5.476, 10.496, 8.78], [8.049, 6.809, 9.578], [4.266, 1.364, 6.818], [8.49, 2.088, 7.187], [3.159, 6.142, 6.162], [2.283, 10.496, 5.846], [5.333, 0.796, 10.192], [10.427, 2.042, 16.727], [7.975, 4.491, 13.069], [5.588, 4.426, 10.921], [9.384, 10.019, 6.807], [2.674, 8.983, 6.36], [4.204, 9.258, 6.937], [2.622, 1.268, 6.83], [8.585, 3.684, 6.843], [8.774, 4.814, 8.024], [2.877, 6.382, 7.749], [8.575, 2.99, 13.003], [6.706, 0.15, 6.61], [2.934, 7.616, 5.478], [1.292, 8.655, 7.191], [1.39, 2.371, 10.428], [8.154, 0.487, 7.338], [1.854, 2.555, 6.251], [8.401, 8.969, 11.048], [3.112, 5.19, 10.058], [7.55, 8.456, 17.003], [5.997, 2.246, 9.79], [9.471, 7.399, 7.41], [3.972, 3.162, 13.677], [7.084, 4.106, 6.252], [7.097, 6.922, 12.082], [0.329, 1.726, 11.486], [5.956, 0.285, 11.615], [4.409, 7.319, 15.306], [10.009, 3.853, 5.997], [5.543, 4.683, 8.4], [2.888, 9.593, 14.776], [9.672, 6.667, 11.669], [8.291, 7.345, 11.086], [1.586, 5.643, 12.185], [2.714, 1.832, 9.676], [2.164, 1.002, 8.39], [3.054, 5.101, 11.667], [2.068, 5.464, 8.812], [9.434, 2.9, 14.438], [3.728, 0.904, 10.532], [4.673, 1.721, 13.49], [8.352, 6.4, 8.042], [6.032, 5.204, 6.926], [10.206, 9.215, 9.183], [9.41, 3.355, 22.877], [1.904, 10.216, 22.259], [9.48, 1.507, 20.703], [7.926, 3.479, 18.236], [2.217, 6.9, 18.828], [2.883, 8.276, 20.782], [3.347, 8.616, 22.707], [2.541, 3.478, 18.695], [7.732, 4.522, 20.868], [0.922, 6.831, 17.101], [9.989, 8.699, 24.522], [5.856, 3.753, 21.429], [1.935, 1.621, 24.183], [3.116, 1.579, 22.521], [8.816, 8.586, 18.587], [5.109, 5.77, 21.598], [6.078, 5.299, 12.55], [4.164, 3.398, 22.673], [8.722, 1.436, 22.673], [0.551, 0.13, 20.643], [0.07, 8.719, 20.153], [6.846, 4.772, 23.418], [5.923, 10.491, 21.542], [10.324, 3.508, 18.98], [9.801, 7.049, 22.636], [7.248, 7.762, 24.448], [5.972, 6.636, 23.497], [5.511, 1.654, 17.546], [9.915, 10.19, 22.382], [1.54, 3.571, 22.384], [2.016, 8.667, 24.337], [6.871, 1.971, 21.844], [5.311, 9.299, 19.866], [0.662, 6.942, 24.097], [1.758, 6.831, 22.398], [1.911, 1.744, 20.773], [6.26, 7.507, 20.471], [2.527, 5.183, 20.628], [1.928, 5.046, 24.406], [3.899, 1.762, 18.715], [10.161, 6.545, 18.779], [3.32, 3.592, 12.216], [9.145, 1.778, 18.514], [7.614, 6.759, 19.036], [8.755, 5.259, 22.638], [5.156, 4.904, 17.236], [1.238, 3.618, 20.355], [2.589, 5.46, 16.817], [1.01, 6.963, 20.454], [3.059, 5.192, 22.698], [0.547, 3.404, 24.078], [4.925, 6.955, 18.85], [8.418, 8.559, 23.043], [9.931, 1.439, 24.365], [3.612, 8.636, 18.911], [10.289, 5.196, 20.92], [7.679, 9.002, 20.736], [7.415, 10.352, 23.041], [3.774, 5.218, 18.666], [9.951, 5.23, 24.418], [8.142, 0.045, 18.418], [5.432, 8.407, 22.26], [7.483, 6.884, 22.061], [0.28, 0.578, 18.73], [3.977, 6.782, 23.759], [4.343, 0.04, 22.945], [2.739, 1.645, 16.954], [10.459, 5.03, 16.536], [8.851, 4.997, 19.269], [4.559, 1.33, 20.728], [4.909, 3.763, 19.662], [0.723, 10.289, 23.971], [1.355, 10.477, 16.967], [9.767, 2.901, 11.923], [9.378, 5.496, 14.804], [4.83, 9.227, 16.922], [1.154, 1.012, 12.636], [2.524, 8.412, 16.952], [2.88, 10.454, 18.86], [7.52, 5.505, 15.845], [8.05, 1.554, 16.135], [1.194, 9.677, 13.497], [6.648, 10.41, 16.61], [10.292, 0.232, 14.953], [1.649, 3.446, 16.679], [0.896, 6.888, 14.973], [6.541, 3.463, 16.544], [7.376, 1.925, 13.002], [2.782, 3.587, 14.719], [2.855, 5.909, 14.605], [6.162, 6.848, 16.856], [10.371, 8.622, 17.277]]}, "structure_after_r2SCAN": {"cell_angstrom": [10.5, 10.5, 30.0], "elements": "O O Si Si Si O O O Si O O Si O O Si O Si O Si Si O O O O O Si O Si O O O O Si O Si Si O O Si O O O O Si O O O O O O Si O O Si O O O O O O Si O Si O Si Si O O O Si Si O O O O O O O Hf O O Hf O Hf O Hf Hf O Hf O Hf Hf O O Hf O O O Hf O O O O O O Hf O O Hf O O Hf O O Hf O Hf O Hf O Hf Hf Hf O Hf O Hf O O O Hf O O O O O O O O O Hf O O Hf Gd O Gd O O O O O O Tm Tm O Tm O Gd O O Gd Tm O", "tags": "11100011100110011011101000011110000000100010011110101111001111101011100022111121112122111221121122212221122111211111211112212211121212112211111211111111111111111111", "positions_angstrom": [[4.058, 6.08, 12.461], [9.844, 0.613, 10.846], [0.76, 6.884, 11.228], [5.177, 0.056, 7.217], [10.236, 8.836, 7.603], [8.065, 0.122, 8.916], [5.235, 4.139, 13.992], [3.664, 3.085, 9.147], [6.003, 0.922, 13.078], [1.141, 4.42, 7.996], [4.697, 5.555, 6.036], [9.391, 1.685, 15.168], [6.278, 10.48, 14.319], [2.021, 5.082, 5.632], [1.091, 3.98, 6.43], [1.239, 8.314, 11.726], [3.656, 8.936, 15.548], [6.965, 6.523, 7.18], [9.088, 10.014, 10.009], [5.167, 3.654, 9.577], [0.968, 6.405, 9.675], [5.476, 10.496, 8.78], [8.056, 6.797, 9.587], [4.266, 1.364, 6.818], [8.49, 2.088, 7.187], [3.159, 6.142, 6.162], [2.283, 10.496, 5.846], [5.295, 0.802, 10.178], [10.315, 2.207, 16.405], [7.914, 4.537, 12.792], [5.586, 4.487, 10.921], [9.384, 10.019, 6.807], [2.674, 8.983, 6.36], [4.204, 9.258, 6.937], [2.622, 1.268, 6.83], [8.585, 3.684, 6.843], [8.774, 4.814, 8.024], [2.877, 6.382, 7.749], [8.487, 3.032, 12.751], [6.706, 0.15, 6.61], [2.934, 7.616, 5.478], [1.292, 8.655, 7.191], [1.351, 2.421, 10.346], [8.154, 0.487, 7.338], [1.854, 2.555, 6.251], [8.384, 8.979, 11.029], [3.123, 5.242, 10.024], [7.466, 8.67, 16.815], [5.967, 2.257, 9.812], [9.471, 7.399, 7.41], [3.906, 3.207, 13.585], [7.084, 4.106, 6.252], [7.121, 6.992, 12.14], [0.294, 1.796, 11.413], [5.898, 0.242, 11.572], [4.319, 7.538, 15.023], [10.009, 3.853, 5.997], [5.543, 4.683, 8.4], [2.818, 9.821, 14.5], [9.669, 6.713, 11.705], [8.27, 7.366, 11.081], [1.563, 5.69, 12.126], [2.698, 1.871, 9.659], [2.164, 1.002, 8.39], [3.042, 5.128, 11.615], [2.068, 5.464, 8.812], [9.377, 2.959, 14.132], [3.693, 0.93, 10.512], [4.599, 1.756, 13.406], [8.352, 6.4, 8.042], [6.032, 5.204, 6.926], [10.206, 9.215, 9.183], [9.357, 3.588, 22.502], [1.851, 10.448, 21.884], [9.491, 1.817, 20.366], [7.885, 3.736, 17.874], [2.104, 7.169, 18.503], [2.84, 8.5, 20.441], [3.293, 8.848, 22.332], [2.474, 3.734, 18.394], [7.675, 4.72, 20.525], [0.794, 7.157, 16.788], [9.935, 8.932, 24.147], [5.802, 3.97, 21.075], [1.882, 1.853, 23.809], [3.062, 1.812, 22.146], [8.726, 8.791, 18.366], [5.065, 6.006, 21.231], [6.036, 5.384, 12.559], [4.111, 3.63, 22.298], [8.668, 1.669, 22.298], [0.529, 0.378, 20.291], [0.05, 8.969, 19.824], [6.792, 5.004, 23.043], [5.844, 10.726, 21.192], [10.315, 3.797, 18.534], [9.748, 7.282, 22.261], [7.194, 7.995, 24.074], [5.919, 6.868, 23.122], [5.394, 1.896, 17.28], [9.862, 10.423, 22.007], [1.486, 3.804, 22.009], [1.962, 8.9, 23.962], [6.824, 2.189, 21.447], [5.27, 9.537, 19.516], [0.608, 7.174, 23.722], [1.705, 7.064, 22.024], [1.886, 1.996, 20.4], [6.17, 7.711, 20.123], [2.44, 5.427, 20.274], [1.874, 5.279, 24.032], [3.77, 2.022, 18.424], [10.048, 6.788, 18.437], [3.307, 3.609, 12.095], [9.1, 2.03, 18.21], [7.51, 6.911, 18.719], [8.701, 5.492, 22.263], [5.058, 5.17, 16.922], [1.154, 3.855, 20.003], [2.434, 5.705, 16.563], [0.93, 7.192, 20.118], [3.005, 5.424, 22.323], [0.493, 3.636, 23.703], [4.82, 7.188, 18.544], [8.364, 8.791, 22.669], [9.877, 1.671, 23.99], [3.536, 8.873, 18.588], [10.211, 5.418, 20.556], [7.679, 9.155, 20.318], [7.361, 10.585, 22.666], [3.679, 5.465, 18.348], [9.898, 5.462, 24.043], [8.129, 0.294, 18.161], [5.378, 8.64, 21.885], [7.422, 7.116, 21.7], [0.246, 0.873, 18.418], [3.923, 7.015, 23.384], [4.289, 0.272, 22.57], [2.641, 1.927, 16.692], [10.367, 5.397, 16.009], [8.762, 5.224, 18.933], [4.497, 1.567, 20.403], [4.82, 4.006, 19.339], [0.669, 10.521, 23.596], [1.28, 10.717, 16.628], [9.644, 2.94, 11.636], [9.211, 5.898, 14.301], [4.744, 9.423, 16.663], [1.108, 1.15, 12.603], [2.452, 8.63, 16.656], [2.795, 10.681, 18.571], [7.287, 5.829, 15.258], [7.922, 1.747, 15.861], [1.045, 9.692, 13.346], [6.572, 10.624, 16.477], [10.097, 0.302, 14.727], [1.452, 3.698, 16.449], [0.829, 7.439, 14.648], [6.403, 3.66, 16.204], [7.272, 1.984, 12.836], [2.722, 3.767, 14.556], [2.682, 6.157, 14.395], [6.057, 7.102, 16.521], [10.291, 8.898, 17.039]]}, "notes_on_the_results": {"known_limit": "Where our DFT code holds a lanthanide's 4f shell in the core, it uses pslibrary's PAW files with an added f projector. That projector was set by agreement with VASP, so a repeat in VASP isn't wholly independent. "}, "run_times": ["melt and quench of 2 cells with the learned potential PET-MAD, 64 runs (164 atoms): 3,252 to 5,712 s each on 4 vCPUs (AMD EPYC, Intel Xeon).", "r²SCAN relaxation in VASP, 128 runs (164 atoms): 1,380 to 11,804 s each on 16 vCPUs (AMD EPYC, Intel Xeon).", "HSE06 single point in VASP, 4 runs (164 atoms): 1,364 to 2,276 s each on 16 vCPUs (AMD EPYC)."]}